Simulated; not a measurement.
{"formula": "C13H17NO2Se", "space_group": "P-1", "property": "effective masses", "method": {"name": "r²SCAN+rVV10 without spin–orbit coupling or phonons, as the bare bands' conductivity masses, averaged over each edge's carriers at 300 K", "program": "The DFT code and BoltzTraP2 26.3.1"}, "notes": ["A carrier's mass is the harmonic mean over directions.", "The distance to the next band is the least at one k-point, among the states within 0.1 eV of the edge.", "A density-of-states mass gives the effective density of states at 300 K, and can lie under the conductivity mass where a band isn't parabolic.", "Coordinates of k are in the reciprocal axes of the conventional cell.", "The remaining notes are on the crystal's structure and ground state.", "In a crystal of molecules, the gap in r²SCAN+rVV10 was typically 35 to 45% narrower than by G₀W₀ in our tests."], "caution": "The crystal's structure or ground state is in some doubt; see the notes after the results.", "values": {"electron_mass_mₑ": 5.6, "electron_masses_by_direction_mₑ": {"at 23° from [110]": 3.6, "at 7° from c": 6.6, "at 6° from [1−10]": 9.5}, "electron_density_of_states_mass_mₑ": 5.8, "effective_density_of_conduction_states_at_300_K_per_cm3": 3.5e+20, "conduction_bottom_at": "zone-boundary point k = (0, 0, 0.5)", "distance_to_the_next_conduction_band_eV": 0.09, "hole_mass_mₑ": 11, "hole_masses_by_direction_mₑ": {"at 14° from b": 6.1, "at 15° from [101]": 12, "at 4° from [10−1]": 44}, "hole_density_of_states_mass_mₑ": 6.8, "effective_density_of_valence_states_at_300_K_per_cm3": 4.4e+20, "valence_top_at": "Γ", "distance_to_the_next_valence_band_eV": 0.02}, "structure": {"cell": {"a": 8.604, "b": 9.144, "c": 9.797, "alpha": 105.63, "beta": 107.25, "gamma": 108.01}, "sites": [["C", "2i", -0.0124, 0.2177, 0.2234], ["C", "2i", 0.0342, 0.0782, 0.258], ["C", "2i", 0.1053, 0.2278, 0.8477], ["C", "2i", 0.1311, 0.3895, 0.3436], ["C", "2i", 0.1957, 0.8051, 0.776], ["C", "2i", 0.2131, 0.5324, 0.0015], ["C", "2i", 0.2205, 0.101, 0.267], ["C", "2i", 0.2372, 0.3848, 0.9822], ["C", "2i", 0.3418, 0.6834, 0.1217], ["C", "2i", 0.3923, 0.3915, 0.0892], ["C", "2i", 0.4743, 0.792, 0.5744], ["C", "2i", 0.4791, 0.4572, 0.791], ["C", "2i", 0.4974, 0.6894, 0.2246], ["H", "2i", 0.0185, 0.7934, 0.8926], ["H", "2i", 0.0328, 0.0818, 0.3702], ["H", "2i", 0.0923, 0.4869, 0.3224], ["H", "2i", 0.0924, 0.5263, 0.9194], ["H", "2i", 0.1586, 0.0864, 0.9693], ["H", "2i", 0.1449, 0.3999, 0.461], ["H", "2i", 0.1923, 0.8008, 0.6625], ["H", "2i", 0.2275, 0.7037, 0.7954], ["H", "2i", 0.262, 0.4141, 0.34], ["H", "2i", 0.3039, 0.924, 0.8655], ["H", "2i", 0.3205, 0.7964, 0.1339], ["H", "2i", 0.3558, 0.4513, 0.7126], ["H", "2i", 0.3894, 0.7296, 0.4505], ["H", "2i", 0.4172, 0.2803, 0.0745], ["H", "2i", 0.3988, 0.1928, 0.6832], ["H", "2i", 0.4322, 0.7149, 0.6357], ["H", "2i", 0.472, 0.9131, 0.6232], ["O", "2i", 0.2513, 0.0537, 0.1533], ["O", "2i", 0.3468, 0.1834, 0.4109], ["N", "2i", 0.0946, 0.0848, 0.8624], ["Se", "2i", 0.0344, 0.7717, 0.3337]], "relaxed_in": "r²SCAN+rVV10", "starting_structure": "a measured one from the Crystallography Open Database"}, "ground_state": {"method": "r²SCAN+rVV10", "program": "dft", "energy_above_hull_meV_per_atom": 154, "magnetic_order": "none"}, "notes_on_the_results": {"notes": ["The remaining notes are on the crystal's structure and ground state.", "The crystal's relaxation moved far from the starting structure.", "Its volume ends 8% smaller than in the measured structure from which it began. The calculation leaves out thermal and zero-point expansion."], "on_the_method": {"known_error": "We have no test on crystals of molecules or on bands as narrow as its electrons' and holes', whose masses depend strongly on the functional, and whose real carriers often hop as small polarons."}}, "run_times": {"this_property": ["r²SCAN+rVV10 single point with band energies, 6 runs (68 atoms, 18 k-points): from 6 s (bands at 1 k-point) to 1.9 min (bands at 320 k-points) on 16 vCPUs, summing to 6.1 min.", "BoltzTraP2, band interpolation and Boltzmann transport (68 atoms, 4 bands, 397 irreducible k-points): 5 s on 4 vCPUs (AMD EPYC).", "Together these used 98 vCPU-minutes."]}}